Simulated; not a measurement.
{"title": "Ge₂H₆(g) → GeH₃* + GeH₃*, at the two atoms of one dimer (bare Ge and bare Ge) on otherwise H-covered Si₀.₇₅Ge₀.₂₅(001)-2×1, strained to the lattice of Si (−1.0%)", "sort": "dissociative adsorption", "process": "epitaxy on Si₀.₇₅Ge₀.₂₅ from the vapour, or its doping, pretreatment or contamination", "equation": "Ge₂H₆(g) → GeH₃* + GeH₃*", "surface": "H-covered Si₀.₇₅Ge₀.₂₅(001)-2×1, strained to the lattice of Si (−1.0%): rows of dimers, eight to a cell. Each dangling bond bears H, except at the reacting site. The site is the two atoms of one dimer (Ge and Ge), which are bare. What it costs to uncover a site isn't counted. In the equation, * marks a group on the surface.", "molecules": ["digermane"], "series": [{"series": "dissociative adsorption, as the crystal changes (reaction: Ge₂H₆(g) → GeH₃* + GeH₃*; face: (001)-2×1; cover of the other sites: H; strain: that of growth on Si; at the two atoms of one dimer (bare Ge and bare Ge))", "what_changes": "the crystal", "here": "Si₀.₇₅Ge₀.₂₅"}, {"series": "dissociative adsorption, as the site's atoms change (reaction: Ge₂H₆(g) → GeH₃* + GeH₃*; crystal: Si₀.₇₅Ge₀.₂₅; face: (001)-2×1; cover of the other sites: H; site: the two atoms of one dimer; strain: that of growth on Si)", "what_changes": "the site's atoms", "here": "at the two atoms of one dimer (bare Ge and bare Ge)"}, {"series": "dissociative adsorption, as the reaction changes (crystal: Si₀.₇₅Ge₀.₂₅; face: (001)-2×1; cover of the other sites: H; strain: that of growth on Si; at the two atoms of one dimer (bare Ge and bare Ge))", "what_changes": "the reaction", "here": "Ge₂H₆(g) → GeH₃* + GeH₃*"}], "method": {"slab": "The slab has 7 atomic layers, and was built, before its strain, at the weighted mean of the r²SCAN+rVV10 lattice constants of Si and Ge. Its atoms are in one fixed random arrangement, apart from the site's, and other arrangements would give other values. Its lowest two layers are held, as is the underside's ending of H. The top's reconstruction and cover were chosen, and weren't tested against others. For this record DFT relaxed all but the 64 held atoms of the slab's 158 (Ge₂₉Si₈₃H₄₆), in a periodic cell of 15.37 by 15.37 Å at 90° (2.36 nm²) that is 27.5 Å high.", "dft": "Plane-wave PAW DFT in our DFT code, with a cutoff of 510 eV (around which the plane waves fade out), the single k-point (0.25, 0.25), Gaussian smearing of 0.02 eV and a dipole correction. Each gas is one molecule in a box, at the same cutoff. Structures were converged on r²SCAN+rVV10's own forces, to 0.03 eV/Å unless a doubt says otherwise, by our optimiser, in which a learned potential only chooses the next point. Each energy is then a single point with a search for lower electronic states, magnetic ones included. The values in HSE06-D3(BJ), rev-vdW-DF2 and RPBE are such single points on r²SCAN+rVV10's structures, and not those methods' own minima or saddles. RPBE has no dispersion term, so can put a state that dispersion binds, as it does a large adsorbed molecule, far too high.", "search": "Paths were searched with the potential PET-MAD (PET-MAD-S 1.6, learned from r²SCAN without spin), with D3(BJ) added. From 2 choices of reacting atoms it relaxed 120 poses with the bonds half made, tried to climb from 16 of them to saddles, and drove the bonds from 10 other starts, and found 14 paths, repeats included. 2 of the lowest paths were then tried in DFT. The record gives one that runs downhill from the gas if there is one, and otherwise the lowest, preferring those without side reactions. Each saddle has a negative curvature in DFT, and was followed down on both sides. A lower path, or another reaction altogether, may exist. Any barrier between the gas and the path's start wasn't searched for in DFT.", "clusters": "A value “on a cluster” is the slab's in HSE06-D3(BJ), plus the named method's less HSE06-D3(BJ)'s on H18Ge5Si6, which is cut from each structure around the reacting atoms, with H on its 12 cut bonds. A gas is its own cluster. Those runs are our DFT code's, all-electron and scalar-relativistic, with the functionals in x2c-TZVPPall with added diffuse functions, and with no counterpoise correction. Whatever the cluster leaves out, such as most of a molecule's binding by dispersion, stays the hybrid's. As a test of the cut, the change from r²SCAN+rVV10 to HSE06-D3(BJ) in the barrier differs by 0.05 eV between cluster and slab, or 6% of that value.", "zero_point_terms": "They are harmonic, from the vibrations of 14 atoms at and around the reacting bonds, with all the others held. Each is for r²SCAN+rVV10's own states, and needn't suit a method whose value is between others.", "warnings": "The optimiser's points go through the program's interface for dynamics, which can warn of a trajectory's energy whenever the search jumps to an unrelated structure. A real change of electronic state at a given structure shows against its single point, and is then listed as a doubt."}, "known_errors": ["This sort of step missed our check against measurements. Against 3 measured activation energies of hydrides' and HCl's sticking on Si(001) and Ge(001), with zero-point terms added and the lowest of our mechanisms for each, r²SCAN+rVV10 was off by 0.33 eV on average (98% of their mean size), and too low in each. On the same structures the error was 0.26 eV (77%) in HSE06-D3(BJ), 0.21 eV (62%) in rev-vdW-DF2, 0.19 eV (57%) in RPBE. An apparent activation energy of sticking is only a rough measure of the saddle's energy from the gas.", "In 94 random steps of this kind, a second search with two to four times the tries found a path more than 0.1 eV lower, or one with no barrier, in 6, where barriers averaged 1.0 eV. Six slower ones hadn't ended, and neither search can find a mechanism that wasn't among its routes.", "On our structures, mostly of non-metals, VASP's single points repeated 133 of r²SCAN+rVV10's barriers to 0.008 eV on average (1% of their mean size), and 159 reaction energies to 0.012 eV (1%). A finer k-mesh moved such values by under 0.01 eV on average (under 1%), and by 0.17 eV at most.", "Energies are electronic ones, extrapolated to no smearing, with no zero-point, thermal or entropy terms and no spin–orbit coupling. They hold for this slab and coverage, and the slab's size wasn't varied for this case."], "doubts": ["Some of these results are doubtful; see the notes after them."], "reacting_bonds": {"site_and_mechanism": "GeH₃ goes to a surface Ge atom and GeH₃ to the other", "bonds_to_form": ["Ge159–Ge11", "Ge160–Ge12"], "bonds_to_break": ["Ge159–Ge160"]}, "outcome": "One saddle was found on the path.", "values": [{"quantity": "barrier", "definition": "The energy of the saddle less that of the adsorbed complex. The path itself starts 0.05 eV above the latter, and no barrier between those two was calculated.", "eV": {"r²SCAN+rVV10": 0.88, "HSE06-D3(BJ)": 0.95, "rev-vdW-DF2": 0.89, "RPBE": 0.74, "ωB97M-V on a cluster": 1.13}, "agreement": "The slab's 3 methods with dispersion span 0.07 eV, or 8% of r²SCAN+rVV10's value.", "zero_point_term_to_add_eV": {"r²SCAN+rVV10": -0.08}}, {"quantity": "saddle's energy from the gas", "definition": "The energy of the saddle less that of the reactants apart. It's negative where the saddle lies below the gas's level.", "eV": {"r²SCAN+rVV10": 0.36, "HSE06-D3(BJ)": 0.24, "rev-vdW-DF2": 0.4, "RPBE": 1.0, "ωB97M-V on a cluster": 0.5}, "agreement": "The slab's 3 methods with dispersion agree on the sign, and span 0.16 eV, or 44% of r²SCAN+rVV10's value. RPBE, without dispersion, has the same sign as r²SCAN+rVV10.", "zero_point_term_to_add_eV": {"r²SCAN+rVV10": -0.06}}, {"quantity": "reverse barrier, with further reactions", "definition": "The energy of the saddle less that of the path's end. It isn't that of the equation as written, since other bonds have changed too (in the path's end, Ge12–H161 formed).", "eV": {"r²SCAN+rVV10": 1.03, "HSE06-D3(BJ)": 1.12, "rev-vdW-DF2": 0.93, "RPBE": 0.83, "ωB97M-V on a cluster": 1.34}, "agreement": "The slab's 3 methods with dispersion span 0.19 eV, or 18% of r²SCAN+rVV10's value.", "zero_point_term_to_add_eV": {"r²SCAN+rVV10": -0.03}}, {"quantity": "largest rise", "definition": "Each method's own largest rise from one state to a later one, between the reactants and the products, among the states that it calculated. In r²SCAN+rVV10 it's from the adsorbed complex to the saddle.", "eV": {"r²SCAN+rVV10": 0.88, "HSE06-D3(BJ)": 0.95, "rev-vdW-DF2": 0.89, "RPBE": 1.0, "ωB97M-V on a cluster": 1.13}, "agreement": "The slab's 3 methods with dispersion span 0.07 eV, or 8% of r²SCAN+rVV10's value.", "zero_point_term_to_add_eV": {"r²SCAN+rVV10": -0.08}}, {"quantity": "adsorption energy", "definition": "The energy of the adsorbed complex less that of the reactants apart. It's negative where the gas binds, before it reacts. Only places near the reacting sites were searched.", "eV": {"r²SCAN+rVV10": -0.52, "HSE06-D3(BJ)": -0.72, "rev-vdW-DF2": -0.49, "RPBE": 0.26, "ωB97M-V on a cluster": -0.63}, "agreement": "The slab's 3 methods with dispersion agree on the sign, and span 0.23 eV, or 44% of r²SCAN+rVV10's value. RPBE, without dispersion, has the opposite sign to r²SCAN+rVV10.", "zero_point_term_to_add_eV": {"r²SCAN+rVV10": 0.01}}, {"quantity": "reaction energy, with further reactions", "definition": "The energy of the path's end less that of the reactants apart. It's negative where the step releases energy. The product is the minimum in which this path ends, and may not be the lowest. It isn't that of the equation as written, since other bonds have changed too (in the path's end, Ge12–H161 formed).", "eV": {"r²SCAN+rVV10": -0.67, "HSE06-D3(BJ)": -0.89, "rev-vdW-DF2": -0.53, "RPBE": 0.17, "ωB97M-V on a cluster": -0.83}, "agreement": "The slab's 3 methods with dispersion agree on the sign, and span 0.36 eV, or 54% of r²SCAN+rVV10's value. RPBE, without dispersion, has the opposite sign to r²SCAN+rVV10.", "zero_point_term_to_add_eV": {"r²SCAN+rVV10": -0.04}}, {"quantity": "reaction energy to the lowest product found", "definition": "The same equation's energy, to the lowest product of a separate search over sites and conformers, which a learned potential proposed and DFT relaxed. No path to that product was calculated. This case's series take this value. Its route or site, before it relaxed: GeH₃ goes to a surface Ge atom and GeH₃ to the other. In it Ge11 is bonded to Si27, Ge160, Ge23 and Ge12; Ge12 is bonded to Si24, Si28, Ge159 and Ge11; Ge159 is bonded to H165, H164, H166 and Ge12; Ge160 is bonded to H161, H162, H163 and Ge11.", "eV": {"r²SCAN+rVV10": -2.21, "HSE06-D3(BJ)": -2.43, "rev-vdW-DF2": -1.9, "RPBE": -1.27}, "agreement": "The slab's 3 methods with dispersion agree on the sign, and span 0.53 eV, or 24% of r²SCAN+rVV10's value. RPBE, without dispersion, has the same sign as r²SCAN+rVV10."}], "rate_constants": {"about": "log₁₀ of rates in s⁻¹ over one saddle at one site, by harmonic transition-state theory. Each takes its method's energies, and r²SCAN+rVV10's quantum vibrations of the atoms that the zero-point terms cover, with those under 50 cm⁻¹ raised to that. The spread is that of the methods with dispersion. It isn't the whole error, since tunnelling, other paths, anharmonic motion and the other atoms' entropy are left out. None is given where a barrier is too low for the theory, or from a molecule that the method binds by under 3kT. They haven't been checked against measurements, and aren't rates of growth or etching.", "tables": [{"of": "From the gas over the saddle. It's for a free site and an ideal gas at 1 Torr, and holds while adsorbed molecules mostly desorb again. None is given where they would mostly fill the site.", "rates": [{"celsius": 400, "log10_per_second": {"r²SCAN+rVV10": -1.1, "HSE06-D3(BJ)": -0.2, "rev-vdW-DF2": -1.5, "RPBE": -5.9, "ωB97M-V on a cluster": -2.2}, "spread_in_decades": 2.0}, {"celsius": 600, "log10_per_second": {"r²SCAN+rVV10": -0.4, "HSE06-D3(BJ)": 0.3, "rev-vdW-DF2": -0.7, "RPBE": -4.1, "ωB97M-V on a cluster": -1.2}, "spread_in_decades": 1.5}, {"celsius": 800, "log10_per_second": {"r²SCAN+rVV10": 0.1, "HSE06-D3(BJ)": 0.7, "rev-vdW-DF2": -0.1, "RPBE": -2.9, "ωB97M-V on a cluster": -0.6}, "spread_in_decades": 1.3}, {"celsius": 1000, "log10_per_second": {"r²SCAN+rVV10": 0.4, "HSE06-D3(BJ)": 0.9, "rev-vdW-DF2": 0.3, "RPBE": -2.1, "ωB97M-V on a cluster": -0.1}, "spread_in_decades": 1.0}]}, {"of": "From the adsorbed complex over the saddle. The molecule can desorb instead, so this doesn't rank gases by how readily they react.", "rates": [{"celsius": 400, "log10_per_second": {"r²SCAN+rVV10": 6.4, "HSE06-D3(BJ)": 5.9, "rev-vdW-DF2": 6.3, "RPBE": null, "ωB97M-V on a cluster": 4.5}, "spread_in_decades": 1.9}, {"celsius": 600, "log10_per_second": {"r²SCAN+rVV10": 7.8, "HSE06-D3(BJ)": 7.4, "rev-vdW-DF2": 7.8, "RPBE": null, "ωB97M-V on a cluster": 6.3}, "spread_in_decades": 1.5}, {"celsius": 800, "log10_per_second": {"r²SCAN+rVV10": 8.7, "HSE06-D3(BJ)": 8.4, "rev-vdW-DF2": 8.7, "RPBE": null, "ωB97M-V on a cluster": 7.5}, "spread_in_decades": 1.2}, {"celsius": 1000, "log10_per_second": {"r²SCAN+rVV10": 9.3, "HSE06-D3(BJ)": 9.0, "rev-vdW-DF2": 9.3, "RPBE": null, "ωB97M-V on a cluster": 8.3}, "spread_in_decades": 1.0}]}]}, "states": {"about": "All of these are r²SCAN+rVV10's, unless a key names another method. An atom's number is its place in the cell, and a bonded neighbour is any atom within about 1.3 times the sum of the covalent radii, which at a saddle can be a mere contact. Energies count from the surface before the step, with any arriving gas far away. An imaginary wavenumber is from DFT's curvature along a direction that the optimiser's model gave, so its size is a lower limit. Stiff vibrations are the harmonic ones above 1300 cm⁻¹, of the atoms around the reacting bonds alone. Bader's charges are left out where their basins were doubtful, and on a slab with covalent bonds between like atoms, where their signs can mislead. Löwdin's are on another scale, and are too positive by the electrons that their orbitals miss, as their mean shows. A slab's gap and edges are those of the whole thin slab at its k-points, surface states and underside included, so they aren't the material's own. Those points omit Γ, so they can overstate even the slab's gap, and serve only to compare states. Where a molecule has no bound empty level, its LUMO is a state of its box. The dipole is the whole cell's, and is positive where its positive end is on top.", "in_order": [{"state": "the surface before the step", "is": "a minimum", "bonded_neighbours_Å": {"Ge11": "Si27 2.45, Ge12 2.47, Ge23 2.50", "Ge12": "Si24 2.38, Si28 2.38, Ge11 2.47"}, "loewdin_charges_e": {"Ge11": -0.12, "Ge12": 0.18, "mean of all atoms": 0.04}, "gap_eV": {"r²SCAN+rVV10": 1.14, "HSE06-D3(BJ)": 1.57}, "band_edges_from_the_vacuum_eV": {"r²SCAN+rVV10": {"highest_filled": -5.19, "lowest_empty": -4.04}, "HSE06-D3(BJ)": {"highest_filled": -5.39, "lowest_empty": -3.82}}, "dipole_e_Å": 0.18}, {"state": "the arriving gas", "is": "a molecule of Ge₂H₆", "lengths_Å": {"Ge159–Ge160": 2.4}, "stiff_vibrations_per_cm": [2136, 2141, 2145, 2146, 2155, 2156], "bonded_neighbours_Å": {"Ge159": "H166 1.52, H165 1.52, H164 1.52, Ge160 2.40", "Ge160": "H162 1.52, H163 1.52, H161 1.52, Ge159 2.40"}, "loewdin_charges_e": {"Ge159": 0.28, "Ge160": 0.28, "mean of all atoms": 0.04}, "homo_lumo_gap_eV": {"r²SCAN+rVV10": 6.99, "HSE06-D3(BJ)": 7.16}}, {"state": "the adsorbed complex", "is": "a minimum off the path, the lowest that was found with the gas whole, which may lie at another site", "energy_eV": -0.52, "lengths_Å": {"Ge159–Ge160": 2.4, "H165–Ge12": 1.9, "Ge159–Ge12": 3.32}, "stiff_vibrations_per_cm": [1780, 2137, 2145, 2156, 2165, 2172], "bonded_neighbours_Å": {"Ge12": "H165 1.90, Si28 2.39, Si24 2.40, Ge11 2.52", "Ge159": "H164 1.52, H166 1.52, H165 1.59, Ge160 2.40", "Ge160": "H163 1.52, H161 1.52, H162 1.52, Ge159 2.40", "H165": "Ge159 1.59, Ge12 1.90"}, "loewdin_charges_e": {"Ge12": 0.16, "Ge159": 0.36, "Ge160": 0.29, "H165": -0.06, "mean of all atoms": 0.04}, "gap_eV": {"r²SCAN+rVV10": 1.42, "HSE06-D3(BJ)": 1.85}, "dipole_e_Å": 0.52, "other_bonds_since_the_reactants": "Ge12–H165 formed"}, {"state": "the path's start", "is": "a minimum", "energy_eV": -0.47, "lengths_Å": {"Ge159–Ge11": 3.98, "Ge160–Ge12": 3.18, "Ge159–Ge160": 2.41}, "other_bonds_since_the_reactants": "Ge12–H161 formed"}, {"state": "the saddle", "is": "a saddle", "energy_eV": 0.36, "lengths_Å": {"Ge159–Ge11": 2.7, "Ge160–Ge12": 3.03, "Ge159–Ge160": 2.6}, "angles_deg": {"Ge160–Ge159–Ge11": 80, "Ge159–Ge160–Ge12": 95}, "imaginary_wavenumber_per_cm": 188, "stiff_vibrations_per_cm": [1422, 1863, 1945, 1994, 2035, 2142], "bonded_neighbours_Å": {"Ge11": "Si27 2.40, Ge23 2.46, Ge12 2.49, Ge159 2.70", "Ge12": "H161 1.70, Si24 2.38, Si28 2.38, Ge11 2.49, Ge160 3.03", "Ge159": "H165 1.52, H164 1.55, H166 1.57, Ge160 2.60, Ge11 2.70", "Ge160": "H162 1.55, H163 1.56, H161 1.75, Ge159 2.60, Ge12 3.03"}, "loewdin_charges_e": {"Ge11": -0.09, "Ge12": 0.11, "Ge159": 0.3, "Ge160": 0.24, "mean of all atoms": 0.04}, "gap_eV": {"r²SCAN+rVV10": 1.49, "HSE06-D3(BJ)": 1.9}, "dipole_e_Å": 0.17, "other_bonds_since_the_reactants": "Ge12–H161 formed"}, {"state": "the path's end", "is": "a minimum", "energy_eV": -0.67, "lengths_Å": {"Ge159–Ge11": 2.41, "Ge160–Ge12": 2.71, "Ge159–Ge160": 3.94}, "stiff_vibrations_per_cm": [1435, 1906, 1932, 2117, 2145, 2155], "bonded_neighbours_Å": {"Ge11": "Si27 2.38, Ge159 2.41, Ge23 2.43, Ge12 2.49", "Ge12": "H161 1.66, Si24 2.39, Si28 2.41, Ge11 2.49, Ge160 2.71", "Ge159": "H165 1.52, H166 1.52, H164 1.53, Ge11 2.41", "Ge160": "H162 1.57, H163 1.58, H161 1.83, Ge12 2.71"}, "loewdin_charges_e": {"Ge11": 0.0, "Ge12": 0.1, "Ge159": 0.28, "Ge160": -0.01, "mean of all atoms": 0.04}, "gap_eV": {"r²SCAN+rVV10": 1.94, "HSE06-D3(BJ)": 2.39}, "dipole_e_Å": 0.07, "other_bonds_since_the_reactants": "Ge12–H161 formed"}]}, "structures": {"about": "Positions in Å of the reacting groups and the atoms that hold them, with the vacuum along +z. The slab is periodic in its plane, so two bonded atoms may be printed a cell apart. The minima and saddles are r²SCAN+rVV10's.", "the path's start": "Ge11 8.16 7.76 15.63; Ge12 10.58 7.70 14.91; Ge23 7.79 5.88 14.02; Si24 11.42 5.70 13.91; Si27 7.85 9.55 13.98; Si28 11.45 9.67 13.88; Ge159 9.87 6.38 18.95; Ge160 11.34 8.03 17.99; H161 11.66 7.57 16.50; H162 10.74 9.42 17.85; H163 12.73 8.11 18.60; H164 8.65 7.07 19.53; H165 9.46 5.39 17.87; H166 10.63 5.66 20.05", "the saddle": "Ge11 8.31 7.75 15.39; Ge12 10.77 7.69 15.01; Ge23 7.79 5.81 13.98; Si24 11.43 5.69 13.92; Si27 7.83 9.61 13.95; Si28 11.45 9.69 13.90; Ge159 7.94 7.59 18.06; Ge160 10.50 8.03 18.01; H161 11.41 7.59 16.58; H162 10.63 9.56 17.77; H163 11.60 7.77 19.08; H164 6.58 8.29 17.84; H165 7.74 6.08 18.18; H166 8.23 8.12 19.51", "the path's end": "Ge11 8.36 7.77 15.25; Ge12 10.85 7.68 15.14; Ge23 7.80 5.77 13.97; Si24 11.44 5.71 13.93; Si27 7.82 9.65 13.91; Si28 11.44 9.65 13.89; Ge159 7.49 7.87 17.50; Ge160 11.26 6.74 17.64; H161 11.76 8.05 16.47; H162 11.37 8.04 18.51; H163 12.81 6.47 17.53; H164 6.08 8.44 17.42; H165 7.43 6.48 18.12; H166 8.35 8.78 18.36"}, "notes_on_the_results": {"doubts": ["At the path's end one of a fragment's own H atoms bridges to its site. The equation's product has no such bridge, and the way on to it wasn't calculated.", "By the path's end, Ge12–H161 formed too. The equation doesn't show that, and the energies include it."]}, "run_times": ["relaxations with the learned potential PET-MAD and D3(BJ) (158 atoms): 34 s on 8 vCPUs (AMD EPYC).", "r²SCAN+rVV10 relaxation in our DFT code, with the learned potential PET-MAD choosing the steps, 8 runs (158 to 166 atoms): 58 to 543 s each on 16 vCPUs (AMD EPYC, Intel Xeon).", "r²SCAN+rVV10 single point in our DFT code, with a search for lower electronic states, 11 runs (158 to 166 atoms): 118 to 234 s each on 16 vCPUs (AMD EPYC).", "search for the step's paths with the learned potential PET-MAD and D3(BJ) (166 atoms): 2,964 s on 16 vCPUs (Intel Xeon).", "r²SCAN+rVV10 relaxation of a molecule in our DFT code, with the learned potential PET-MAD choosing the steps (8 atoms): 21 s on 8 vCPUs (AMD EPYC).", "r²SCAN+rVV10 single point of a molecule in our DFT code, with a search for lower electronic states (8 atoms): 20 s on 8 vCPUs (AMD EPYC).", "r²SCAN+rVV10 search for saddles and their ends in our DFT code, with the learned potential PET-MAD choosing the steps (166 atoms): 1,210 s on 16 vCPUs (Intel Xeon).", "rev-vdW-DF2 single point of a molecule in our DFT code, with a search for lower electronic states (8 atoms): 14 s on 8 vCPUs (AMD EPYC).", "RPBE single point of a molecule in our DFT code, with a search for lower electronic states (8 atoms): 6 s on 8 vCPUs (AMD EPYC).", "HSE06-D3(BJ) single point of a molecule in our DFT code, with a search for lower electronic states (8 atoms): 18 s on 8 vCPUs (AMD EPYC).", "rev-vdW-DF2 single point in our DFT code, with a search for lower electronic states, 2 runs (158 to 166 atoms): 119 to 128 s each on 16 vCPUs (AMD EPYC).", "RPBE single point in our DFT code, with a search for lower electronic states, 2 runs (158 to 166 atoms): 86 to 127 s each on 16 vCPUs (AMD EPYC, Intel Xeon).", "HSE06-D3(BJ) single point in our DFT code, with a search for lower electronic states, 2 runs (158 to 166 atoms): 24 to 32 s each on one H200.", "rev-vdW-DF2 single points on 3 structures in our DFT code, with a search for lower electronic states (166 atoms): 491 s on 16 vCPUs (AMD EPYC).", "RPBE single points on 3 structures in our DFT code, with a search for lower electronic states (166 atoms): 335 s on 16 vCPUs (AMD EPYC).", "HSE06-D3(BJ) single points on 3 structures in our DFT code, with a search for lower electronic states (166 atoms): 74 s on one H200.", "r²SCAN+rVV10 force constants by finite differences in our DFT code, 4 runs (158 to 166 atoms): 1,069 to 2,267 s each on 16 vCPUs (AMD EPYC, Intel Xeon).", "r²SCAN+rVV10 force constants by finite differences in our DFT code (8 atoms): 106 s on 8 vCPUs (AMD EPYC).", "search for the lowest product with the learned potential PET-MAD and D3(BJ) (166 atoms): 218 s on 16 vCPUs (Intel Xeon).", "ωB97M-V single point in our DFT code, with a search for lower electronic states (166 atoms): 89 s on one H200.", "single points of a molecule or a capped cluster in HSE06-D3(BJ), ωB97M-V, r²SCAN+rVV10, in a triple-zeta basis, in our DFT code, 5 runs (8 to 29 atoms): 7 to 82 s each on 8 vCPUs (AMD EPYC)."]}